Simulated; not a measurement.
{"material": "A free film of polar orthorhombic (Pca2₁) Hf0.5Zr0.5O2 with (011) faces, 12 layers of cations thick, in a 1×2 cell, at its crystal's own lattice, with 1 × (O²⁻ added on the polarisation's positive face and O²⁻ taken off on its negative one) in the cell", "series": ["A free film of polar orthorhombic (Pca2₁) Hf0.5Zr0.5O2 with (011) faces, in a 1×2 cell, at its crystal's own lattice, with 1 × (O²⁻ added on the polarisation's positive face and O²⁻ taken off on its negative one) in the cell. What changes is the thickness.", "A free film of a compound in the phase polar orthorhombic (Pca2₁) with (011) faces, 12 layers of cations thick, in a 1×2 cell, at its crystal's own lattice, with 1 × (O²⁻ added on the polarisation's positive face and O²⁻ taken off on its negative one) in the cell. What changes is the compound."], "method": "Plane-wave PAW DFT in VASP 6.6.1, with static nuclei and a 600 eV cutoff, on a neutral periodic film of Zr24Hf24O96 with 14 Å of vacuum and a dipole correction. It was cut from the crystal's r²SCAN+rVV10 structure (indexed on a cell of 5.248, 5.039 and 5.061 Å at 90.0°, 90.2° and 90.0°), with a face of 5.248 × 14.284 Å at 89.9°. Hf and Zr fill alternate planes, which cross the film. Energies are on a 2×1 k-mesh that is shifted off Γ. Levels are on a 2×1 one with Γ, which can miss a band's edge, and so are HSE06's energies, as differences from r²SCAN+rVV10's. One-shot HSE06 is HSE06's energy and levels on r²SCAN+rVV10's orbitals, without self-consistency. There is no vibrational energy, substrate or electrode. The learned potential PET-MAD, with an electrostatic term of ours, relaxed 984 arrangements of a face on 2 cuts of the crystal, with the inside held, and then 52 whole films. It also relaxed 7 starts made from the forms that like films take at another thickness or strain, in a smaller cell or in a like compound, or from its own with Hf and Zr exchanged. With steps from PET-MAD, r²SCAN+rVV10 relaxed 8 structures, and this is the lowest that keeps the phase. The others ended +0.02, +0.03, +0.05, +0.07, +0.12, +0.45 and +0.45 eV from it. No larger cell was searched, and no other phase unless this film or a like one fell into it. Its cations were cut only as they can be in the face's smallest cell. Every atom was free, with no symmetry. The other functionals' values are single points on that structure and on its crystal's. By our own marks, a film keeps its phase if at most a twentieth of its middle layers' bonds break, as few are new, and as vectors they lie within 0.35 Å of the crystal's on average. A bond that moves by over 1.2 Å counts as broken.", "known_errors": ["We have no measured energy for this sort of ending.", "The crystals' ionisation energies in HSE06, one-shot or self-consistent, against 9 from photoemission on oxides and GaN: 7% off on average (our mark is 10%), and 3 are too large in size; the changes between them are 71% off (mark 50%), and 24 of 27 go the right way. This missed our marks.", "A search with twice the effort, from another seed, found a lower form, by over 0.02 J/m², in 3 of 34 films with an ending or moved ions that keep their phase. The largest gain was 0.09 J/m², or 8% of their mean surface energy.", "The records give the forms so found, but a film with no such start may have missed as much.", "In PBEsol, Quantum ESPRESSO's energies for each area differ from VASP's by 1.1% on average, in 82 of our bare films.", "On average over the 306 of our bare Hf0.5Zr0.5O2 films that had both, one-shot HSE06 differs from self-consistent HSE06 by 0.2% in the energy for each area, +0.05 eV (+0.6%) in the ionisation energy and +0.13 eV (+2.4%) in the gap."], "doubts": ["Some of these results are doubtful; see the notes after them."], "thickness_at_the_crystal's_density_nm": 2.14, "r²SCAN+rVV10_phase": "Of the 162 bonds that its middle has as cut, it has broken 0, and it has made 0 new. As vectors they lie 0.05 Å from the crystal's. The coordination there is 6.8. So it keeps its phase.", "energies": {"about": "The film's energy over that of its crystal, for the area of its two faces, so it's their mean.", "surface_energy_J_per_m2": {"r²SCAN+rVV10": 1.887, "r²SCAN": 1.643, "PBEsol": 1.534, "LDA": 1.769, "one-shot HSE06": 1.53, "spread_as_percent_of_the_main_value": 19}, "the_compound's_usual_phase": "monoclinic (P2₁/c)", "the_film's_energy_over_that_phase's_crystal_meV_per_cation": {"r²SCAN+rVV10": 406.5, "r²SCAN": 375.0, "PBEsol": 354.3, "LDA": 388.2, "one-shot HSE06": 364.3}, "its_own_crystal's_part_of_that_meV_per_cation": {"r²SCAN+rVV10": 38.7, "r²SCAN": 54.6, "PBEsol": 55.2, "LDA": 43.3, "one-shot HSE06": 66.1}, "energy_of_the_change_from_the_bare_film_eV": {"for": "each pair of charges", "r²SCAN+rVV10": -3.611, "r²SCAN": -3.395, "PBEsol": -3.367, "LDA": -3.495, "one-shot HSE06": -3.017, "methods_agree_on_the_sign": "yes"}}, "r²SCAN+rVV10_stress": {"about": "The film's stress beyond its crystal's, as the mean of its two faces. It's positive where a face would shrink, and x is along the cell's first axis.", "surface_stress_N_per_m": {"xx": -0.44, "yy": 5.38, "xy": -0.26}}, "r²SCAN+rVV10_polarisation": {"the_crystal's_bound_charge_by_formal_charges": "1.82 e on each face of the cell (39 μC/cm²), positive on the bottom", "opposite_charge_of_the_moved_ions_e": 2, "cations'_mean_shift_against_the_anions_along_x_y_and_the_normal_A": {"in_the_crystal": [0.016, 0.204, -0.203], "in_the_film's_middle": [0.015, 0.207, -0.22]}, "about_that_shift": "The film's is the crystal's, plus the mean change in each middle cation's offset from the centre of the 8 anions that are its nearest in the unstrained crystal.", "that_shift_in_the_middle_along_the_crystal's_as_percent_of_it": 105}, "levels_eV": {"the_top's_vacuum_over_the_bottom's": {"r²SCAN+rVV10": 0.01, "r²SCAN": 0.01, "PBEsol": 0.02, "LDA": 0.03}, "about_the_edges": "Against the vacuum beside each face. The film's own edges are its last filled and first empty levels, wherever in the film they lie. The crystal's edges are those of the bulk, placed by the mean potential at the middle layers' cations, so they leave out surface states and confinement.", "the_film's_own_edges": {"r²SCAN+rVV10": {"top": {"ionisation_energy": 5.81, "electron_affinity": 2.33}, "bottom": {"ionisation_energy": 5.81, "electron_affinity": 2.33}, "gap": 3.48}, "one-shot HSE06": {"top": {"ionisation_energy": 6.56, "electron_affinity": 1.91}, "bottom": {"ionisation_energy": 6.56, "electron_affinity": 1.91}, "gap": 4.65}}, "the_crystal's_edges": {"r²SCAN+rVV10": {"top": {"ionisation_energy": 6.37, "electron_affinity": 1.79}, "bottom": {"ionisation_energy": 6.37, "electron_affinity": 1.79}, "gap": 4.58}, "one-shot HSE06": {"top": {"ionisation_energy": 7.12, "electron_affinity": 1.33}, "bottom": {"ionisation_energy": 7.12, "electron_affinity": 1.32}, "gap": 5.8}}, "change_in_the_crystal's_ionisation_energy_from_the_bare_film_as_the_faces'_mean": {"r²SCAN+rVV10": -0.12, "one-shot HSE06": -0.13, "methods_agree_on_the_sign": "yes"}}, "r²SCAN+rVV10_structure": {"about": "Coordinations are Hoppe's effective ones, with their weighted bond lengths. An anion's charge is Bader's, with its hydrogens'. A face's anions are those down to 1.2 Å under its outer layer of cations.", "space_group_within_0.05_A": "P1", "its_cut_leaves_two_like_faces": false, "the_crystal": {"coordination": 6.8, "bond_A": 2.139, "bader_charge_e": 2.67, "anions": ["8 O on 3 cations at 2.11 Å, -1.33 e", "8 O on 4 cations at 2.18 Å, -1.34 e"]}, "layers_of_cations_from_the_top": {"coordination": [5.0, 6.4, 6.6, 6.8, 6.8, 6.8, 6.8, 6.8, 6.8, 6.9, 6.7, 5.2], "bond_A": [2.065, 2.13, 2.135, 2.139, 2.14, 2.14, 2.14, 2.14, 2.144, 2.152, 2.151, 2.076], "bader_charge_e": [2.6, 2.66, 2.66, 2.67, 2.67, 2.67, 2.67, 2.67, 2.67, 2.67, 2.66, 2.59]}, "spacings_between_them_A": [1.602, 1.883, 1.755, 1.81, 1.769, 1.801, 1.764, 1.805, 1.737, 1.881, 1.483], "their_changes_from_the_crystal's_percent": [-9.8, 5.0, -1.3, 0.9, -0.4, 0.4, -0.7, 0.6, -2.2, 4.8, -16.6], "each_face's_anions_and_any_foreign_ones_inside": {"top": ["3 O on 2 cations at 2.02 Å, -1.28 e", "6 O on 3 cations at 2.12 Å, -1.32 e"], "bottom": ["2 O on 2 cations at 2.02 Å, -1.29 e", "6 O on 3 cations at 2.14 Å, -1.31 e"]}, "cell_A": [[5.248, 0.0, 0.0], [0.036, 14.284, 0.0], [0.0, 0.0, 35.1]], "fractional_positions": {"O": "0.5003 0.9799 0.8004; 0.3767 0.4847 0.7980; 0.2319 0.7468 0.7887; 0.2687 0.2432 0.7855; 0.8403 0.4337 0.7822; 0.7086 0.7324 0.7795; 0.7371 0.2226 0.7788; 0.1198 0.0970 0.7508; 0.1056 0.6077 0.7474; 0.1925 0.8785 0.7386; 0.2244 0.3713 0.7344; 0.6150 0.5752 0.7338; 0.7115 0.8696 0.7314; 0.6241 0.0700 0.7312; 0.7182 0.3470 0.7244; 0.3412 0.7344 0.7013; 0.3445 0.2266 0.6981; 0.8328 0.7091 0.6859; 0.8607 0.1891 0.6850; 0.2567 0.5011 0.6837; 0.2576 0.0007 0.6827; 0.7500 0.4827 0.6765; 0.7513 0.9792 0.6721; 0.1175 0.8586 0.6475; 0.1121 0.3578 0.6473; 0.2175 0.6290 0.6346; 0.6144 0.3173 0.6328; 0.6108 0.8215 0.6319; 0.2265 0.1255 0.6317; 0.7200 0.6098 0.6266; 0.7275 0.1072 0.6234; 0.3514 0.4823 0.5976; 0.3566 0.9810 0.5954; 0.8493 0.4492 0.5835; 0.2546 0.7536 0.5820; 0.2569 0.2531 0.5816; 0.8546 0.9452 0.5813; 0.7548 0.7338 0.5738; 0.7579 0.2344 0.5735; 0.1157 0.6094 0.5468; 0.1158 0.1083 0.5459; 0.2242 0.3786 0.5318; 0.6158 0.5732 0.5313; 0.2254 0.8780 0.5306; 0.6178 0.0705 0.5299; 0.7246 0.3591 0.5236; 0.7259 0.8579 0.5221; 0.3579 0.2323 0.4952; 0.3548 0.7326 0.4951; 0.2545 0.5063 0.4809; 0.8584 0.1960 0.4808; 0.8552 0.6981 0.4807; 0.2570 0.0044 0.4793; 0.7550 0.4858 0.4725; 0.7579 0.9842 0.4706; 0.1175 0.3608 0.4451; 0.1153 0.8592 0.4447; 0.6232 0.3225 0.4303; 0.2361 0.1291 0.4293; 0.2249 0.6307 0.4292; 0.6137 0.8204 0.4281; 0.7259 0.6107 0.4217; 0.7329 0.1082 0.4202; 0.3623 0.4843 0.3963; 0.3676 0.9803 0.3949; 0.2541 0.2583 0.3798; 0.8552 0.4558 0.3791; 0.8731 0.9379 0.3784; 0.2612 0.7550 0.3766; 0.7615 0.2372 0.3707; 0.7558 0.7335 0.3694; 0.1037 0.1052 0.3504; 0.1224 0.6100 0.3414; 0.2432 0.3883 0.3322; 0.6048 0.0526 0.3299; 0.6024 0.5685 0.3253; 0.2347 0.8783 0.3243; 0.7363 0.3613 0.3219; 0.7319 0.8558 0.3166; 0.4077 0.2180 0.3083; 0.9024 0.1591 0.2841; 0.8377 0.6872 0.2821; 0.2985 0.7364 0.2787; 0.2604 0.0139 0.2763; 0.2392 0.4995 0.2718; 0.0941 0.3190 0.2707; 0.7486 0.9879 0.2656; 0.7348 0.4804 0.2653; 0.5988 0.2752 0.2426; 0.6729 0.8104 0.2308; 0.1610 0.8798 0.2274; 0.2499 0.1405 0.2247; 0.2413 0.6213 0.2195; 0.7568 0.6149 0.2168; 0.7707 0.1171 0.2138; 0.0136 0.3805 0.1996", "Zr": "0.4259 0.6132 0.7797; 0.4674 0.1162 0.7786; 0.9456 0.4802 0.7325; 0.9575 0.9903 0.7218; 0.4511 0.3697 0.6806; 0.4543 0.8648 0.6802; 0.9611 0.2374 0.6274; 0.9530 0.7390 0.6273; 0.4558 0.6215 0.5799; 0.4609 0.1228 0.5781; 0.9568 0.4900 0.5259; 0.9600 0.9895 0.5237; 0.4574 0.3740 0.4782; 0.4600 0.8732 0.4765; 0.9576 0.7414 0.4235; 0.9661 0.2394 0.4235; 0.4644 0.6200 0.3756; 0.4648 0.1260 0.3743; 0.9571 0.9965 0.3222; 0.9527 0.4920 0.3217; 0.4589 0.3664 0.2807; 0.4675 0.8772 0.2703; 0.9968 0.7373 0.2332; 0.9652 0.2492 0.2259", "Hf": "0.4774 0.8513 0.7774; 0.5131 0.3583 0.7762; 0.9889 0.7447 0.7379; 0.0149 0.2417 0.7371; 0.5143 0.6138 0.6784; 0.5224 0.1151 0.6755; 0.0178 0.4978 0.6322; 0.0247 0.9968 0.6278; 0.5219 0.3640 0.5763; 0.5206 0.8628 0.5743; 0.0228 0.7484 0.5287; 0.0235 0.2482 0.5286; 0.5220 0.6153 0.4741; 0.5265 0.1144 0.4729; 0.0240 0.5008 0.4280; 0.0297 0.9995 0.4256; 0.5281 0.3659 0.3745; 0.5273 0.8674 0.3706; 0.0241 0.7519 0.3273; 0.0370 0.2480 0.3258; 0.5375 0.1265 0.2679; 0.5147 0.6125 0.2638; 0.0338 0.0218 0.2298; 0.0027 0.5044 0.2248"}}, "notes_on_the_results": {"doubts": ["The bare film that its change counts from lies on another cut of the crystal, so that change includes rearranging the film from one cut to the other.", "The bare film that its change counts from is only metastable, 0.46 J/m² over one that has left the phase, in r²SCAN+rVV10."]}, "run_times": ["a crystal's r²SCAN+rVV10 relaxation in VASP, with steps from PET-MAD, 2 runs (12 atoms): 255 to 281 s each on 16 vCPUs (AMD EPYC, Intel Xeon).", "a search of the faces with the learned potential PET-MAD, 6 runs (72 to 144 atoms): 512 to 960 s each on 16 vCPUs (AMD EPYC, Intel Xeon).", "a film's r²SCAN+rVV10 relaxation in VASP, with steps from PET-MAD, 8 runs (144 atoms): 1,719 to 3,968 s each on 32 vCPUs (AMD EPYC, Intel Xeon).", "relaxations with the learned potential PET-MAD, 4 runs (72 to 144 atoms): 77 to 209 s each on 8 vCPUs (AMD EPYC, Intel Xeon).", "a film's single points in VASP, in r²SCAN+rVV10, r²SCAN, PBEsol and the LDA, with Bader's charges by critic2 (144 atoms): 5,406 s on 32 vCPUs (AMD EPYC).", "a film's one-shot HSE06 single point in VASP, after one in r²SCAN+rVV10 (144 atoms): 4,001 s on 32 vCPUs (Intel Xeon).", "a crystal's single points in VASP, in r²SCAN+rVV10, r²SCAN, PBEsol and the LDA, with Bader's charges by critic2, 3 runs (12 to 24 atoms): 169 to 322 s each on 16 vCPUs (AMD EPYC).", "a crystal's one-shot HSE06 single point in VASP, after one in r²SCAN+rVV10 (24 atoms): 302 s on 16 vCPUs (AMD EPYC).", "a crystal's one-shot HSE06 single point in VASP, after one in r²SCAN+rVV10, 3 runs (12 atoms): 174 to 210 s each on 8 vCPUs (AMD EPYC).", "a film's r²SCAN+rVV10 relaxation in VASP, with steps from PET-MAD, 18 runs (72 atoms): 646 to 8,376 s each on 16 vCPUs (AMD EPYC, Intel Xeon).", "a film's single points in VASP, in r²SCAN+rVV10, r²SCAN, PBEsol and the LDA, with Bader's charges by critic2 (72 atoms): 1,973 s on 16 vCPUs (Intel Xeon).", "a film's one-shot HSE06 single point in VASP, after one in r²SCAN+rVV10 (72 atoms): 2,198 s on 16 vCPUs (AMD EPYC).", "a crystal's single points in VASP, in r²SCAN+rVV10, r²SCAN, PBEsol and the LDA, with Bader's charges by critic2 (12 atoms): 135 s on 8 vCPUs (AMD EPYC)."]}